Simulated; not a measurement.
{"formula": "YScO2S", "space_group": "P4mm", "property": "spin–orbit splittings at the band edges", "method": {"name": "r²SCAN with spin–orbit coupling", "program": "dft", "known_error": "In our tests on 11 semiconductors with no atom heavier than tellurium, r²SCAN's split-off energies were typically 5% under the measured ones (in Carrier and Wei, arXiv:cond-mat/0403409), while its gaps are usually too narrow, and its spin splittings have had only one test against measurement (Sakano et al., arXiv:1205.3005)."}, "notes": ["The bands, and so the gap, were made self-consistent with spin–orbit coupling, with no atom moved.", "The remaining notes are on the crystal's structure and ground state.", "The gap in r²SCAN is typically 20 to 30% too narrow, by our tests."], "values": {"r²SCAN_gap_without_the_coupling_eV": 3.61, "r²SCAN_gap_with_the_coupling_eV": 3.57, "valence_top_at": "Z", "conduction_bottom_at": "R", "valence_spin_splitting_meV": 0, "valence_spin_splitting_coefficient_α_eV_Å": "under 0.05", "conduction_spin_splitting_meV": 0, "conduction_spin_splitting_coefficient_α_eV_Å": "under 0.05"}, "structure": {"cell": {"a": 3.82, "c": 5.832}, "sites": [["Y", "1a", 0, 0, 0], ["Sc", "1b", 0.5, 0.5, 0.3408], ["O", "2c", 0.5, 0, 0.2156], ["S", "1b", 0.5, 0.5, 0.7695]], "relaxed_in": "r²SCAN", "starting_structure": "a calculated one from the Open Quantum Materials Database"}, "ground_state": {"method": "r²SCAN", "program": "dft", "energy_above_hull_meV_per_atom": 38, "magnetic_order": "none"}, "notes_on_the_results": {"notes": ["Without the coupling, neither edge is a threefold level that lies clear of the other bands, so no split-off energy is given.", "Spins at the valence edge: the band's two branches lie within 1 meV of each other. Near Z they have no splitting that is linear in k, or one with a coefficient under 0.05 eV Å.", "Spins at the conduction edge: the band's two branches lie within 1 meV of each other. Near R they have no splitting that is linear in k, or one with a coefficient under 0.05 eV Å. The fit gives about 0.007, which is too small to be resolved here."]}, "run_times": {"this_property": ["r²SCAN+SOC single point with band energies (5 atoms, 100 k-points, with a search for the band edges over many further k-points): 11 s on 16 vCPUs (AMD EPYC)."]}}